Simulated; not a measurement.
{"formula": "Ca2NbWO6", "space_group": "P2_1/c", "property": "phonon spectrum", "method": {"name": "harmonic phonons by finite displacements in r²SCAN+U", "program": "The DFT code for the forces and phonopy 4.13 for the interpolation, with our own scripts for the force constants and sums", "known_error": "In our tests of r²SCAN on magnetic insulators, mostly with a U, the highest optical frequency at Γ, without any longitudinal shift, was typically 1% from the measured one and at worst 35% (17 crystals), and the entropy, which lacks the spins' part, up to 22% too low (4)."}, "notes": ["The force constants are from frozen waves at 8 distinct wavevectors, on a superlattice that is at least 10 Å across.", "The LO–TO splitting is from Born charges and ε∞ found by perturbation theory with PBEsol+U, on the crystal as relaxed in PBEsol+U, with a U of 6.2 eV on W, so the longitudinal modes and the highest frequency are less sure than the rest.", "The sums over the modes are given whether or not the crystal survives to each temperature, and leave out anharmonicity, thermal expansion and the spins' part.", "An instability between the calculated wavevectors could be missed, as could a weak one to a uniform strain.", "The Debye temperature is that of a Debye spectrum with the same mean frequency, and can lie far from the usual one, which rests on the sound waves.", "The dispersion's lines are in the reciprocal axes of the conventional cell, and run from Γ up to the wave that doubles the primitive cell. A point with * is interpolated, which is least sure for the lowest branches, and can make a real mode imaginary. At ζ = 0 the longitudinal modes have their shift for that direction.", "Wavevectors q are in the reciprocal axes of the conventional cell.", "The values leave out spin–orbit coupling.", "The remaining notes are on the crystal's structure and ground state.", "The gap in r²SCAN+U may be too narrow, but a U on Mo or W can also open a gap in a crystal that is really a metal.", "The magnetic orders were compared without spin–orbit coupling, which is strong on W, and can change which is lowest.", "r²SCAN+U can choose the wrong magnetic order, or give one to a crystal that really has none."], "caution": "The crystal's structure or ground state is in some doubt; see the notes after the results.", "values": {"has_imaginary_modes": false, "highest_frequency_cm-1": 752, "optical_frequencies_at_gamma_cm-1": [97, 105, 135, 137, 141, 144, 155, 155, 157, 162, 184, 186, 192, 196, 209, 210, 223, 235, 236, 242, 245, 252, 258, 265, 265, 273, 297, 308, 312, 315, 324, 330, 336, 342, 351, 357, 362, 364, 394, 409, 415, 420, 420, 444, 459, 516, 521, 532, 544, 548, 552, 623, 624, 641, 706, 744, 752], "frequencies_at_zone_boundary_cm-1": {"q = (0, 0, 1/2)": [64, 64, 71, 71, 123, 123, 137, 137, 152, 152, 170, 170, 178, 178, 187, 187, 205, 205, 212, 212, 221, 221, 240, 240, 258, 258, 265, 265, 284, 284, 314, 314, 326, 326, 336, 336, 349, 349, 349, 349, 402, 402, 423, 423, 433, 433, 441, 441, 519, 519, 548, 548, 597, 597, 629, 629, 713, 713, 747, 747], "q = (1/2, 0, 1/2)": [88, 88, 104, 104, 129, 129, 132, 132, 134, 134, 143, 143, 174, 174, 200, 200, 203, 203, 208, 208, 213, 213, 240, 240, 248, 248, 265, 265, 290, 290, 303, 303, 327, 327, 334, 334, 351, 351, 382, 382, 384, 384, 406, 406, 454, 454, 464, 464, 539, 539, 573, 573, 591, 591, 617, 617, 710, 710, 747, 747], "q = (1/2, 1/2, 1/2)": [89, 89, 95, 95, 130, 130, 130, 130, 135, 135, 146, 146, 146, 146, 182, 182, 189, 189, 210, 210, 222, 222, 233, 233, 251, 251, 264, 264, 308, 308, 319, 319, 324, 324, 357, 357, 367, 367, 378, 378, 387, 387, 394, 394, 452, 452, 462, 462, 517, 517, 539, 539, 547, 547, 633, 633, 703, 703, 750, 750], "q = (0, 1/2, 0)": [91, 91, 101, 101, 128, 128, 132, 132, 139, 139, 170, 170, 173, 173, 180, 180, 184, 184, 215, 215, 221, 221, 240, 240, 259, 259, 281, 281, 286, 286, 304, 304, 321, 321, 337, 337, 340, 340, 366, 366, 405, 405, 406, 406, 443, 443, 457, 457, 539, 539, 573, 573, 601, 601, 617, 617, 710, 710, 747, 747], "q = (1/2, 1/2, 0)": [100, 100, 106, 106, 122, 122, 127, 127, 140, 140, 143, 143, 155, 155, 168, 168, 188, 188, 212, 212, 221, 221, 231, 231, 260, 260, 268, 268, 296, 296, 315, 315, 334, 334, 354, 354, 357, 357, 379, 379, 391, 391, 392, 392, 455, 455, 463, 463, 518, 518, 543, 543, 599, 599, 617, 617, 704, 704, 749, 749], "q = (0, 1/2, 1/2)": [104, 104, 104, 104, 120, 120, 121, 121, 144, 144, 149, 149, 188, 188, 194, 194, 207, 207, 212, 212, 220, 220, 232, 232, 249, 249, 278, 278, 287, 287, 297, 297, 317, 317, 335, 335, 346, 346, 372, 372, 390, 390, 419, 419, 448, 448, 449, 449, 568, 568, 587, 587, 596, 596, 611, 611, 712, 712, 745, 745], "q = (1/2, 0, 0)": [104, 106, 107, 109, 112, 122, 126, 129, 137, 139, 140, 147, 181, 184, 185, 194, 203, 204, 207, 217, 219, 221, 236, 241, 248, 257, 259, 261, 277, 278, 303, 313, 317, 323, 330, 339, 346, 367, 374, 377, 378, 387, 409, 410, 455, 456, 463, 463, 566, 570, 583, 588, 591, 591, 609, 610, 711, 713, 745, 745]}, "dispersion_cm-1": {"(ζ, 0, 0)": {"ζ = 0": [0, 0, 0, 97, 106, 135, 137, 144, 144, 155, 155, 157, 164, 184, 192, 196, 196, 209, 210, 223, 235, 240, 245, 248, 252, 258, 265, 266, 273, 305, 308, 312, 318, 324, 330, 341, 342, 356, 357, 362, 394, 409, 411, 420, 420, 439, 444, 459, 517, 521, 532, 548, 549, 623, 624, 641, 706, 719, 744, 752], "ζ = 1/4*": [58, 73, 97, 104, 109, 125, 128, 136, 144, 147, 149, 159, 167, 180, 186, 189, 194, 202, 212, 213, 229, 233, 241, 241, 256, 260, 264, 268, 284, 291, 293, 316, 319, 320, 328, 344, 349, 355, 360, 362, 396, 402, 407, 409, 438, 449, 457, 462, 532, 540, 552, 560, 576, 612, 617, 630, 703, 711, 745, 750], "ζ = 1/2": [104, 106, 107, 109, 112, 122, 126, 129, 137, 139, 140, 147, 181, 184, 185, 194, 203, 204, 207, 217, 219, 221, 236, 241, 248, 257, 259, 261, 277, 278, 303, 313, 317, 323, 330, 339, 346, 367, 374, 377, 378, 387, 409, 410, 455, 456, 463, 463, 566, 570, 583, 588, 591, 591, 609, 610, 711, 713, 745, 745]}, "(0, ζ, 0)": {"ζ = 0": [0, 0, 0, 97, 105, 135, 137, 141, 144, 155, 155, 158, 162, 184, 186, 192, 204, 209, 210, 223, 236, 237, 242, 245, 252, 258, 265, 268, 276, 297, 308, 313, 315, 330, 336, 339, 351, 357, 362, 364, 369, 409, 415, 420, 420, 427, 444, 460, 516, 531, 543, 544, 552, 623, 624, 641, 706, 722, 744, 752], "ζ = 1/4*": [51, 60, 96, 114, 117, 117, 127, 130, 147, 148, 159, 163, 167, 170, 184, 187, 191, 202, 210, 216, 231, 233, 244, 246, 255, 257, 273, 274, 283, 292, 304, 315, 318, 325, 334, 339, 343, 348, 355, 372, 388, 407, 408, 415, 429, 436, 453, 461, 534, 540, 547, 553, 569, 616, 618, 636, 704, 719, 746, 750], "ζ = 1/2": [91, 91, 101, 101, 128, 128, 132, 132, 139, 139, 170, 170, 173, 173, 180, 180, 184, 184, 215, 215, 221, 221, 240, 240, 259, 259, 281, 281, 286, 286, 304, 304, 321, 321, 337, 337, 340, 340, 366, 366, 405, 405, 406, 406, 443, 443, 457, 457, 539, 539, 573, 573, 601, 601, 617, 617, 710, 710, 747, 747]}, "(0, 0, ζ)": {"ζ = 0": [0, 0, 0, 97, 108, 135, 137, 143, 144, 155, 155, 157, 179, 184, 188, 192, 196, 209, 210, 223, 235, 236, 245, 250, 252, 258, 265, 271, 273, 297, 308, 312, 315, 324, 330, 342, 351, 357, 362, 364, 394, 409, 412, 418, 420, 420, 444, 459, 518, 521, 532, 548, 551, 623, 624, 641, 706, 722, 744, 752], "ζ = 1/4*": [34, 37, 76, 87, 96, 128, 134, 147, 148, 155, 159, 168, 183, 185, 187, 193, 193, 198, 211, 223, 226, 232, 239, 251, 254, 258, 267, 268, 275, 296, 304, 315, 323, 325, 330, 343, 346, 351, 356, 360, 398, 407, 416, 422, 422, 428, 441, 454, 518, 520, 545, 550, 558, 618, 625, 636, 707, 720, 744, 751], "ζ = 1/2": [64, 64, 71, 71, 123, 123, 137, 137, 152, 152, 170, 170, 178, 178, 187, 187, 205, 205, 212, 212, 221, 221, 240, 240, 258, 258, 265, 265, 284, 284, 314, 314, 326, 326, 336, 336, 349, 349, 349, 349, 402, 402, 423, 423, 433, 433, 441, 441, 519, 519, 548, 548, 597, 597, 629, 629, 713, 713, 747, 747]}}, "density_of_states": {"bin_width_cm-1": 40, "percent_of_modes": [0, 1, 7, 12, 9, 10, 9, 8, 9, 7, 4, 6, 0, 5, 4, 4, 0, 3, 3]}, "mean_frequency_cm-1": 331, "mean_frequency_by_element_cm-1": {"Ca": 203, "Nb": 258, "W": 170, "O": 413}, "debye_temperature_of_the_mean_frequency_K": 635, "widest_gap_cm-1": 62, "branch_groups": [{"branches": 48, "range_cm-1": [0, 466], "kinetic_energy_percent": {"O": 51, "Ca": 25, "W": 12, "Nb": 12}}, {"branches": 8, "range_cm-1": [516, 641], "kinetic_energy_percent": {"O": 97}}, {"branches": 2, "range_cm-1": [703, 724], "kinetic_energy_percent": {"O": 93}}, {"branches": 2, "range_cm-1": [744, 752], "kinetic_energy_percent": {"O": 99}}], "zero_point_energy_meV_per_atom": 61.6, "vibrational_free_energy_meV_per_atom": {"50 K": 61, "100 K": 60, "200 K": 51, "298 K": 34, "600 K": -56, "1000 K": -230}, "vibrational_entropy_J_per_K_mol_atoms": {"50 K": 1.0, "100 K": 4.6, "200 K": 13.1, "298 K": 20.2, "600 K": 35.5, "1000 K": 47.8}, "isochoric_heat_capacity_J_per_K_mol_atoms": {"50 K": 2.7, "100 K": 8.4, "200 K": 16.1, "298 K": 19.8, "600 K": 23.4, "1000 K": 24.3}, "isochoric_specific_heat_at_298_K_J_per_g_K": 0.437, "mean_on_site_force_constant_N_per_m": {"Ca": 113, "Nb": 461, "W": 402, "O": 190}, "rms_displacement_along_one_axis_at_298_K_Å": {"Ca": 0.085, "Nb": 0.056, "W": 0.053, "O": 0.083}, "rms_displacement_along_one_axis_at_0_K_Å": {"Ca": 0.049, "Nb": 0.031, "W": 0.026, "O": 0.057}, "rms_displacement_by_axis_at_298_K_Å": {"Ca": {"a": 0.084, "b": 0.08, "c": 0.087}, "Nb": {"a": 0.057, "b": 0.055, "c": 0.056}, "W": {"a": 0.053, "b": 0.051, "c": 0.054}, "O": {"a": 0.082, "b": 0.082, "c": 0.084}}}, "structure": {"cell": {"a": 5.48, "b": 5.682, "c": 9.602, "beta": 125.04}, "sites": [["Ca", "4e", 0.2401, 0.0526, 0.7523], ["Nb", "2a", 0, 0, 0], ["W", "2d", 0.5, 0, 0.5], ["O", "4e", 0.1364, 0.2109, 0.4452], ["O", "4e", 0.2485, 0.6935, 0.4538], ["O", "4e", 0.3403, 0.0368, 0.243]], "relaxed_in": "r²SCAN+U (U = 3 eV on W)", "starting_structure": "a guess, made by putting other elements into a known structure and scaling its cell"}, "ground_state": {"method": "r²SCAN+U", "program": "dft", "energy_above_hull_meV_per_atom": 63, "magnetic_order": "antiferromagnetic"}, "notes_on_the_results": {"notes": ["The optical frequencies at Γ are without the shift of the longitudinal modes, which takes none above the highest.", "The zone's boundary is listed only where a wave doubles the cell. The softest mode there has 43% of its kinetic energy on W, 22% on O, 20% on Nb and 15% on Ca, and moves the atoms mostly along a.", "The forces are those of its calculated antiferromagnetic order at 0 K.", "The remaining notes are on the crystal's structure and ground state.", "The lowest calculated mixture of competing phases rests on the fitted energy of W, with which that metal's compounds are usually off by 0.1 eV for each of its atoms, and seldom by over 0.3. Alloys and other metal-rich compounds of W are left out in r²SCAN+U, and one of them might lower the mixture.", "In rougher runs, whose k-points may differ, another magnetic order lies only 0.1 meV per W above the one that is given, and has a gap in r²SCAN+U that is about 0.4 eV wider.", "A non-collinear magnetic order, of which none was calculated, is likely to be lower."]}, "run_times": {"this_property": ["r²SCAN+U single point, 145 runs (spin-polarised): from 19 s (20 atoms, 128 k-points) to 4.2 min (40 atoms, 64 k-points) on 16 vCPUs, summing to 4.1 h.", "PBEsol+U single point (20 atoms, 36 k-points, spin-polarised): 15 s on 4 vCPUs (AMD EPYC).", "PBEsol+U single point (20 atoms, 160 k-points, spin-polarised): 14 s on 16 vCPUs (AMD EPYC).", "PBEsol+U relaxation (20 atoms, 36 k-points, spin-polarised, 5 steps): 10 s on 16 vCPUs (AMD EPYC).", "PBEsol+U single point with band energies, 3 runs (20 atoms, 160 k-points, spin-polarised): from 18 s (bands at 17 k-points) to 32 s (bands at 61 k-points) on 16 vCPUs, summing to 81 s.", "PBEsol+U DFPT permittivity and Born charges with their ground state (20 atoms, 72 k-points, further k-points of its own for the field's response, spin-polarised): 70 s on 16 vCPUs (AMD EPYC).", "phonopy, phonon spectrum and thermal properties from given force constants (20 atoms): 6 s on 4 vCPUs (AMD EPYC).", "phonopy, phonon density of states from given force constants (20 atoms): 3 s on 4 vCPUs (AMD EPYC).", "phonopy, phonon dispersion from given force constants (20 atoms): 2 s on 4 vCPUs (AMD EPYC).", "Together these used 66 vCPU-hours."]}}